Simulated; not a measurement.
{"formula": "Hf6PdGa2", "space_group": "P-62m", "property": "Bader charges", "method": {"name": "r²SCAN, with Bader's analysis of the density", "program": "our DFT code", "known_error": "In our tests on over 100 crystals, our DFT code's and VASP's mean charges of an element differed by 0.01 e in the median, and by about 0.3 e at most, in perchlorates, where our DFT code's match a calculation with all the electrons."}, "notes": ["Sites are numbered by element in the order of the structure's list, and are given only where an element's atoms differ by 0.05 e or more.", "A Bader charge is not an oxidation state: in a salt it's usually smaller, and in an alloy it also counts how the atoms share the space.", "Our own script averages the atoms' charges, and gives any maximum of the density on a bond between two like atoms of a non-metal or metalloid to those atoms.", "Electrons between the atoms, as in an electride, count as an atom's unless the density has a maximum there.", "The values leave out spin–orbit coupling."], "structure": {"cell": {"a": 7.833, "c": 3.351}, "sites": [["Hf", "3f", 0.4013, 0, 0], ["Hf", "3g", 0.7328, 0, 0.5], ["Pd", "1a", 0, 0, 0], ["Ga", "2d", "1/3", "2/3", 0.5]], "relaxed_in": "r²SCAN", "starting_structure": "a calculated one from the Alexandria database"}, "values": {"mean_charges_e": {"Hf": 0.87, "Pd": -2.15, "Ga": -1.55}, "charges_of_unlike_sites_e": {"Hf1": 0.84, "Hf2": 0.91}, "mean_basin_volumes_Å3": {"Hf": 18.1, "Pd": 23.8, "Ga": 22.9}}, "ground_state": {"method": "r²SCAN", "program": "our DFT code", "energy_above_hull_meV_per_atom": 41, "magnetic_order": "none"}, "run_times": {"this_property": ["Our DFT code, r²SCAN single point with Bader charges (9 atoms, 735 k-points): 79 s on 4 vCPUs (Intel Xeon)."]}}